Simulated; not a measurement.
{"formula": "Ti3ZnN", "space_group": "P6_3/mmc", "property": "Bader charges", "method": {"name": "r²SCAN, with Bader's analysis of the density", "program": "our DFT code", "known_error": "In our tests on over 100 crystals, our DFT code's and VASP's mean charges of an element differed by 0.01 e in the median, and by about 0.3 e at most, in perchlorates, where our DFT code's match a calculation with all the electrons."}, "notes": ["A Bader charge is not an oxidation state: in a salt it's usually smaller, and in an alloy it also counts how the atoms share the space.", "Our own script averages the atoms' charges, and gives any maximum of the density on a bond between two like atoms of a non-metal or metalloid to those atoms.", "Electrons between the atoms, as in an electride, count as an atom's unless the density has a maximum there."], "structure": {"cell": {"a": 5.683, "c": 4.876}, "sites": [["Ti", "6h", 0.8324, 0.6648, 0.25], ["Zn", "2c", "1/3", "2/3", 0.25], ["N", "2a", 0, 0, 0]], "relaxed_in": "r²SCAN", "starting_structure": "a calculated one from the Alexandria database"}, "values": {"mean_charges_e": {"Ti": 1.14, "Zn": -1.54, "N": -1.87}, "mean_basin_volumes_Å3": {"Ti": 11.7, "Zn": 22.4, "N": 10.6}}, "ground_state": {"method": "r²SCAN", "program": "our DFT code", "energy_above_hull_meV_per_atom": 101, "magnetic_order": "none"}, "notes_on_the_results": {"notes": ["The remaining notes are on the crystal's structure and ground state.", "The crystal lies 101 meV per atom above another structure of this formula, one from the Materials Project in space group Cmcm."]}, "run_times": {"this_property": ["Our DFT code, r²SCAN single point with Bader charges (10 atoms, 810 k-points): 25 s on 4 vCPUs (AMD EPYC)."]}}